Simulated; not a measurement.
{"formula": "Ag3RhF8", "space_group": "C222", "property": "Bader charges", "method": {"name": "r²SCAN, with Bader's analysis of the density", "program": "our DFT code", "known_error": "In our tests on over 100 crystals, our DFT code's and VASP's mean charges of an element differed by 0.01 e in the median, and by about 0.3 e at most, in perchlorates, where our DFT code's match a calculation with all the electrons."}, "notes": ["Sites are numbered by element in the order of the structure's list, and are given only where an element's atoms differ by 0.05 e or more.", "A range is over the atoms of one site, which the magnetic order or its distortion makes unlike.", "A Bader charge is not an oxidation state: in a salt it's usually smaller, and in an alloy it also counts how the atoms share the space.", "Our own script averages the atoms' charges, and gives any maximum of the density on a bond between two like atoms of a non-metal or metalloid to those atoms.", "Electrons between the atoms, as in an electride, count as an atom's unless the density has a maximum there.", "The remaining notes are on the crystal's structure and ground state.", "Without a U, r²SCAN can turn an insulating oxide or halide with moments into a metal.", "r²SCAN can give a metal moments that are too large, or that the real one lacks, and can choose the wrong order."], "caution": "The crystal's structure or ground state is in some doubt; see the notes after the results.", "values": {"mean_charges_e": {"Ag": 1.06, "Rh": 1.82, "F": -0.62}, "charges_of_unlike_sites_e": {"Ag1": 1.14, "Ag2": {"from": 0.98, "to": 1.05}}, "mean_basin_volumes_Å3": {"Ag": 18.8, "Rh": 11.2, "F": 14.8}}, "structure": {"cell": {"a": 5.537, "b": 10.596, "c": 6.777}, "sites": [["Ag", "2a", 0, 0, 0], ["Ag", "4k", 0.25, 0.25, 0.7527], ["Rh", "2d", 0, 0, 0.5], ["F", "4g", 0, 0.1983, 0], ["F", "4h", 0, 0.1849, 0.5], ["F", "8l", 0.2356, 0.0053, 0.7112]], "relaxed_in": "r²SCAN", "starting_structure": "a calculated one from the Alexandria database"}, "ground_state": {"method": "r²SCAN", "program": "our DFT code", "energy_above_hull_meV_per_atom": 42, "magnetic_order": "antiferromagnetic", "kind_of_order_is_decided_in_this_method": false}, "notes_on_the_results": {"notes": ["The basins leave out 6% of the cell, where the density is under 0.001 electrons per bohr³.", "The remaining notes are on the crystal's structure and ground state.", "The magnetic order is undecided, since the lowest states are too close to rank with confidence.", "In its magnetic order, a distortion strains the crystal by up to 0.9% and shifts atoms by up to 0.05 Å, which is averaged out in the structure that is given."]}, "run_times": {"this_property": ["Our DFT code, r²SCAN single point with Bader charges (24 atoms, 288 k-points, spin-polarised): 3.5 min on 16 vCPUs (AMD EPYC)."]}}